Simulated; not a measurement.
{"material": "amorphous Si₆₃B₃₀P₇ oxide", "family": "silicate glasses and oxynitrides", "design": {"base": "Si", "second": "B", "second_percent": 30, "third": "P", "third_percent": 7, "fourth": null, "fourth_percent": 0, "nitrogen": 0}, "nominal_atomic_percent": {"B": 10.4, "O": 65.34, "P": 2.43, "Si": 21.84}, "method": "One cell of this glass, which learned potentials quenched from the melt and DFT then relaxed. One cell's values scatter about the glass's. Springs kept the hot anions from pairing. So fast a quench leaves more disorder than a real glass has, and the composition may really crystallise or unmix. VASP then calculated the cells in r²SCAN+rVV10 at one k-point, without spin. A cell counts as relaxed if no force is over 0.15 eV/Å. A learned potential proposes how the ions follow a strain or a field, and directions in which it slides are pinned. That can leave one cell's modulus a fifth too high. The moduli are Voigt's averages, an upper bound. Neighbours are counted within 1.32 times the cation's usual distance to its three nearest anions, and their means are over the cations. The mean bond length averages each kind of bond's median. The formation energy is from the elements' crystals and molecules, whose runs had their own cutoff and k-meshes, with no correction. The electrons' responses are plain r²SCAN's. The spectrum is of independent electrons on a finer mesh, with the empty bands raised by HSE06's shift. Tauc's line is fitted where α is 30,000 to 200,000 per cm, and no gap is given where it ends well below the cells' lowest transitions. The index is at 633 nm, from ε∞ in a finite field, with that spectrum's dispersion.", "check_against_measurements": {"summary": "Against measurements on dense films and bulk glasses of oxides and oxynitrides, this method's mean error, and its root-mean-square error in a change, were: density 1% low and 5% (45 cases); Young's modulus 18% low and 21% (29 cases); index 1% high and 3% (34 cases); dielectric constant κ 3% low and 37% (76 cases); Tauc gap 13% low and 23% (31 cases, and 1 with no value). Over amorphous materials of all sorts, they were 1% high and 2% for 50 bond lengths, and 1% high and 13% for 53 coordination numbers. No formation energy or thermal conductivity was compared.", "properties": {"density": {"bar": "met", "least_change_taken_as_resolved": "12%"}, "Young's modulus": {"bar": "missed, with an error in a change of 21% (23% among films), against a bar of 11% and 64% for predicting no change", "least_change_taken_as_resolved": "26%"}, "refractive index": {"bar": "missed, with an error in a change of 4.1% among films, against a bar of 3.5% and 19% for predicting no change", "least_change_taken_as_resolved": "7%"}, "dielectric constant κ": {"bar": "missed, with an error in a change of 37% (45% among films), against a bar of 15% and 90% for predicting no change", "least_change_taken_as_resolved": "57%"}, "Tauc gap": {"bar": "missed, with an error in a change of 23%, against a bar of 9% and 39% for predicting no change", "least_change_taken_as_resolved": "26%"}, "mean bond length": {"bar": "missed, with an error in a change of 2.7% among films, against a bar of 2% and 22% for predicting no change", "least_change_taken_as_resolved": "4%"}, "mean coordination number": {"bar": "missed, with an error in a change of 13% (15% among films), against a bar of 10% and 69% for predicting no change", "least_change_taken_as_resolved": "17%"}}}, "atoms_in_the_cell": {"B": 10, "O": 64, "P": 2, "Si": 22}, "density_g_per_cm3": 2.131, "youngs_modulus_gpa": 44.973, "mean_coordination": 3.735, "mean_bond_length_angstrom": 1.553, "formation_energy_ev_per_atom": -2.794, "static_dielectric_constant": 3.68, "refractive_index": 1.461, "tauc_gap_ev": 8.039, "bulk_modulus_gpa": 23.343, "shear_modulus_gpa": 19.074, "electronic_dielectric_constant": 2.113, "hse06_gap_between_levels_at_gamma_ev": 6.564, "failures": [], "structure_from_the_learned_potential": {"cubic_cell_side_angstrom": 11.21, "positions_angstrom": {"B": [[7.458, 0.191, 4.373], [2.864, 8.108, 6.39], [4.306, 9.576, 5.253], [8.011, 7.69, 7.189], [2.682, 8.854, 0.352], [4.631, 5.571, 4.002], [6.356, 2.039, 3.357], [10.933, 1.115, 2.314], [0.601, 7.224, 4.212], [4.976, 8.039, 10.638]], "O": [[2.774, 10.099, 0.882], [3.754, 8.104, 11.209], [5.822, 9.109, 10.606], [11.113, 1.694, 9.612], [6.434, 2.341, 9.12], [2.862, 4.952, 8.06], [2.647, 9.13, 7.287], [5.266, 10.641, 2.216], [6.393, 11.128, 8.006], [1.908, 1.889, 5.358], [6.376, 3.229, 2.68], [5.905, 5.991, 4.137], [2.176, 6.939, 6.523], [1.876, 1.258, 0.106], [8.689, 1.088, 8.553], [1.429, 6.921, 9.075], [0.085, 2.021, 3.262], [3.78, 10.46, 4.356], [11.021, 10.991, 4.65], [8.969, 2.764, 10.48], [3.907, 5.471, 2.797], [3.023, 0.88, 2.441], [1.45, 8.315, 0.149], [10.931, 3.458, 5.418], [7.949, 6.769, 10.227], [6.076, 8.125, 2.588], [0.09, 9.429, 6.607], [0.779, 8.605, 4.365], [0.025, 3.263, 0.477], [0.779, 9.491, 9.109], [1.63, 0.257, 7.479], [5.36, 9.888, 6.015], [0.946, 2.801, 7.544], [9.582, 8.928, 4.832], [9.176, 7.655, 8.069], [7.499, 1.344, 3.599], [1.971, 3.403, 9.935], [7.726, 9.085, 6.87], [7.29, 10.166, 3.803], [9.822, 1.399, 1.531], [1.727, 3.923, 3.716], [8.693, 3.838, 1.521], [0.527, 0.062, 1.953], [3.323, 2.295, 7.779], [1.65, 6.543, 3.708], [5.146, 1.54, 3.787], [6.618, 4.789, 9.121], [4.474, 3.678, 9.734], [8.297, 7.017, 3.419], [7.477, 0.272, 5.719], [6.813, 7.102, 7.84], [10.63, 6.617, 4.509], [6.369, 3.605, 0.119], [9.753, 3.399, 7.949], [7.574, 9.792, 1.231], [7.026, 0.249, 10.515], [3.746, 5.248, 5.018], [0.31, 5.297, 7.294], [5.305, 6.843, 10.048], [6.815, 5.672, 1.717], [3.716, 8.327, 5.368], [8.438, 9.336, 10.001], [10.439, 7.661, 10.356], [8.33, 6.903, 6.01]], "P": [[10.961, 9.599, 5.071], [5.994, 3.606, 9.845]], "Si": [[7.1, 4.105, 1.543], [6.78, 6.714, 2.973], [2.599, 5.255, 3.803], [11.017, 3.793, 7.003], [4.297, 0.278, 3.219], [7.164, 0.853, 9.033], [6.782, 10.311, 6.646], [6.676, 6.457, 9.269], [9.022, 7.859, 9.633], [6.545, 9.675, 2.457], [7.215, 9.887, 10.878], [1.274, 9.908, 7.633], [1.68, 6.029, 7.764], [1.997, 1.733, 6.971], [9.67, 2.245, 9.102], [9.169, 7.327, 4.75], [0.854, 2.768, 4.444], [0.953, 2.394, 10.652], [9.676, 2.816, 0.747], [2.018, 0.23, 1.35], [0.719, 8.082, 9.95], [3.105, 3.554, 8.805]]}}, "structure_relaxed_by_dft": {"cubic_cell_side_angstrom": 11.219, "positions_angstrom": {"B": [[7.471, 0.184, 4.38], [2.853, 8.113, 6.381], [4.314, 9.581, 5.265], [8.028, 7.696, 7.196], [2.691, 8.863, 0.356], [4.644, 5.579, 4.019], [6.364, 2.038, 3.357], [10.942, 1.117, 2.318], [0.608, 7.244, 4.219], [4.99, 8.044, 10.645]], "O": [[2.767, 10.108, 0.888], [3.771, 8.122, 0.004], [5.839, 9.113, 10.604], [11.129, 1.69, 9.619], [6.458, 2.346, 9.133], [2.861, 4.959, 8.067], [2.622, 9.153, 7.257], [5.261, 10.644, 2.223], [6.395, 11.141, 8.015], [1.907, 1.886, 5.365], [6.382, 3.223, 2.67], [5.919, 6.003, 4.145], [2.162, 6.945, 6.527], [1.873, 1.264, 0.118], [8.705, 1.069, 8.565], [1.418, 6.921, 9.079], [0.108, 2.031, 3.25], [3.786, 10.478, 4.376], [11.007, 11.006, 4.622], [8.976, 2.756, 10.486], [3.912, 5.473, 2.808], [3.014, 0.876, 2.455], [1.462, 8.318, 0.138], [10.933, 3.445, 5.425], [7.962, 6.767, 10.236], [6.076, 8.13, 2.581], [0.065, 9.476, 6.602], [0.777, 8.629, 4.388], [0.018, 3.269, 0.47], [0.771, 9.488, 9.109], [1.616, 0.27, 7.501], [5.365, 9.892, 6.033], [0.955, 2.814, 7.551], [9.59, 8.939, 4.827], [9.198, 7.659, 8.081], [7.507, 1.343, 3.613], [1.981, 3.401, 9.944], [7.738, 9.09, 6.886], [7.29, 10.17, 3.802], [9.825, 1.409, 1.539], [1.735, 3.938, 3.747], [8.692, 3.847, 1.509], [0.518, 0.056, 1.95], [3.331, 2.299, 7.783], [1.667, 6.571, 3.722], [5.153, 1.535, 3.783], [6.631, 4.786, 9.134], [4.489, 3.672, 9.729], [8.3, 7.032, 3.417], [7.492, 0.253, 5.727], [6.832, 7.1, 7.849], [10.643, 6.633, 4.503], [6.371, 3.606, 0.112], [9.762, 3.392, 7.961], [7.576, 9.797, 1.231], [7.034, 0.248, 10.525], [3.749, 5.265, 5.038], [0.307, 5.296, 7.293], [5.317, 6.844, 10.059], [6.812, 5.676, 1.716], [3.724, 8.327, 5.37], [8.448, 9.338, 10.011], [10.449, 7.66, 10.378], [8.35, 6.91, 6.013]], "P": [[10.958, 9.623, 5.068], [6.004, 3.605, 9.85]], "Si": [[7.097, 4.108, 1.539], [6.784, 6.721, 2.969], [2.605, 5.273, 3.818], [11.02, 3.791, 7.008], [4.292, 0.277, 3.227], [7.175, 0.852, 9.041], [6.787, 10.312, 6.66], [6.686, 6.452, 9.278], [9.037, 7.861, 9.647], [6.544, 9.681, 2.457], [7.225, 9.894, 10.885], [1.256, 9.929, 7.635], [1.675, 6.031, 7.767], [2.001, 1.738, 6.98], [9.682, 2.235, 9.111], [9.179, 7.335, 4.744], [0.857, 2.77, 4.447], [0.956, 2.398, 10.662], [9.68, 2.821, 0.745], [2.012, 0.23, 1.357], [0.716, 8.083, 9.958], [3.11, 3.56, 8.812]]}}, "run_times": ["melt and quench on the learned potential PET-MAD-S 1.6 (with VASP's single points, to correct its pressure), 6 runs (98 to 104 atoms): 5,725 to 6,508 s each on 4 vCPUs (AMD EPYC).", "r²SCAN+rVV10 relaxation in VASP, 6 runs (98 to 104 atoms): 301 to 1,233 s each on 16 vCPUs (AMD EPYC, Intel Xeon).", "r²SCAN response to a field in VASP, 4 runs (98 to 104 atoms): 859 to 1,578 s each on 16 vCPUs (AMD EPYC, Intel Xeon).", "r²SCAN response to a field in VASP (again, by damped steps, as the Born charges had missed their sum rule), 2 runs (98 to 104 atoms): 2,544 to 3,294 s each on 16 vCPUs (AMD EPYC).", "r²SCAN+rVV10 force constants in VASP, 4 runs (98 to 104 atoms): 427 to 766 s each on 16 vCPUs (AMD EPYC, Intel Xeon).", "r²SCAN+rVV10 elastic constants in VASP, 4 runs (98 to 104 atoms): 676 to 951 s each on 16 vCPUs (AMD EPYC, Intel Xeon).", "HSE06 levels in VASP, 4 runs (98 to 104 atoms): 122 to 181 s each on 16 vCPUs (AMD EPYC, Intel Xeon).", "r²SCAN optical spectrum in VASP, 4 runs (98 to 104 atoms): 456 to 613 s each on 16 vCPUs (AMD EPYC, Intel Xeon).", "r²SCAN+rVV10 elastic constants in VASP, with no result, 2 runs: 964 to 983 s each on 16 vCPUs (AMD EPYC, Intel Xeon)."]}